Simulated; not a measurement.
{"formula": "AgCuCrF6", "space_group": "C2/c", "property": "effective masses", "method": {"name": "r²SCAN+U without spin–orbit coupling or phonons, as the bare bands' conductivity masses, averaged over each edge's carriers at 300 K", "program": "The DFT code and BoltzTraP2 26.3.1"}, "notes": ["A carrier's mass is the harmonic mean over directions.", "The distance to the next band is the least at one k-point, among the states within 0.1 eV of the edge.", "The moments are held in their order, which a real crystal may have lost at 300 K. Another order, even of nearly the same energy, can halve or double a heavy mass.", "Values are capped at 50 mₑ. A heavier mass is only rough, and the interpolation's noise can make it far too light.", "These masses can depend strongly on the U, and with the same U two codes differed by a quarter in one of our tests. Real carriers in such a crystal may hop as small polarons, which are left out.", "The remaining notes are on the crystal's structure and ground state.", "r²SCAN+U can choose the wrong magnetic order, or give one to a crystal that really has none."], "caution": "Some of these results are doubtful; see the notes after them.", "values": {"electron_mass_mₑ": 43, "electron_masses_by_direction_mₑ": {"at 5° from [101]": 17, "at 29° from [10−1]": "over 50", "along b": "over 50"}, "electron_density_of_states_mass_mₑ": 18, "effective_density_of_conduction_states_at_300_K_per_cm3": 2e+21, "distance_to_the_next_conduction_band_of_its_spin_eV": 0.0, "hole_mass_mₑ": 9.9, "hole_masses_by_direction_mₑ": {"at 14° from [10−1]": 5.6, "at 21° from [101]": 9.2, "along b": "over 50"}, "hole_density_of_states_mass_mₑ": 7.2, "effective_density_of_valence_states_at_300_K_per_cm3": 4.9e+20, "distance_to_the_next_valence_band_of_its_spin_eV": 0.0}, "structure": {"cell": {"a": 5.418, "b": 8.833, "c": 10.276, "beta": 91.46}, "sites": [["Ag", "4a", 0, 0, 0], ["Cu", "4e", 0, 0.3308, 0.25], ["Cr", "4e", 0, 0.6667, 0.25], ["F", "8f", 0.1281, 0.4981, 0.3534], ["F", "8f", 0.1485, 0.1889, 0.8613], ["F", "8f", 0.1936, 0.1778, 0.342]], "relaxed_in": "r²SCAN+U (U = 1 eV on Cr)", "starting_structure": "a calculated one from the Alexandria database"}, "ground_state": {"method": "r²SCAN+U", "program": "dft", "energy_above_hull_meV_per_atom": 34, "magnetic_order": "antiferromagnetic"}, "notes_on_the_results": {"notes": ["Electrons: 17.1 mₑ at 5° from [101], 120 at 29° from [10−1] and 290 along b, with a harmonic mean of 42.8. Their density-of-states mass, with all bands and valleys, is 18.4 mₑ. At the edge's own wavevector, the next band of its spin lies 0.07 eV higher. Among the states within 0.1 eV of the edge, that vertical distance falls to zero.", "Holes: 5.64 mₑ at 14° from [10−1], 9.20 at 21° from [101] and 55 along b, with a harmonic mean of 9.86. Their density-of-states mass, with all bands and valleys, is 7.23 mₑ. At the edge's own wavevector, the next band of its spin lies 0.12 eV lower. Among the states within 0.1 eV of the edge, that vertical distance falls to zero.", "The gap of these bands, 0.86 eV, is well under HSE06's, 3.23, but HSE06 can overstate the gaps of such compounds, so either may be the nearer.", "The magnetic cell is twice as large as the crystal's primitive cell. That folds the bands, so the next band can be the same one, brought from another wavevector.", "The remaining notes are on the crystal's structure and ground state.", "The crystal's relaxation began in space group P-31c with 18 atoms in the primitive cell, and didn't keep that symmetry.", "The crystal has moments on Cu, which has no U, and in our tests on such compounds the gap in r²SCAN+U was typically a third of HSE06's."], "on_the_method": {"known_error": "We have no test on magnets or on bands as narrow as its electrons' and holes', whose masses depend strongly on the functional and the U, and whose real carriers often hop as small polarons."}}, "run_times": {"this_property": ["r²SCAN+U single point with band energies, 7 runs (36 atoms, 96 k-points, spin-polarised): from 95 s (bands at 20 k-points) to 2.8 min (bands at 160 k-points) on 16 vCPUs (AMD EPYC), summing to 15 min.", "BoltzTraP2, band interpolation and Boltzmann transport (36 atoms, 20 bands, 182 irreducible k-points): 7 s on 4 vCPUs (Intel Xeon).", "Together these used 4.1 vCPU-hours."]}}